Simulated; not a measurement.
{"formula": "LuH2", "space_group": "Fm-3m", "property": "relaxed structure and ground state", "method": {"name": "B3LYP", "program": "dft", "in_general": "The crystal is relaxed with density functional theory in a plane-wave PAW code, using B3LYP, a hybrid functional that was fitted to molecules, with a fifth of exact exchange, with spin. DFT starts from a learned potential's guess (PET-MAD or PET-OMat) where that lies near the starting structure, and from the starting structure too where the guess goes far. A few collinear magnetic orders are tried wherever a moment survives, and the relaxation keeps the starting symmetry unless such an order lowers it. All this is at 0 K, for perfectly ordered crystals, without zero-point energy, spin–orbit coupling, a Hubbard U or long-range dispersion forces. Here r²SCAN relaxes each crystal first and searches its magnetic orders. B3LYP then relaxes it again on a coarser k-mesh, and its energy is corrected to the usual mesh by the change that r²SCAN shows between the two. In HSE06, where we tested it, that leaves an error of about 2 meV per atom in an insulator, and up to 20 in a metal. Where both functionals give a crystal no moments and a gap of over 0.15 eV, and r²SCAN shows that the coarser mesh displaces its structure, that is corrected in the same way."}, "notes": ["B3LYP began from r²SCAN's result, and ran on a coarser k-mesh. Its energy is corrected to the usual mesh by the change that r²SCAN shows between the two, which in a metal leaves it uncertain by 5 to 20 meV per atom."], "values": {"volume_Å3_per_atom": 10.78, "density_g_per_cm3": 9.09, "formation_energy_eV_per_atom": -0.711, "band_gap_eV": 0.0, "magnetic_order": "none"}, "structure": {"cell": {"a": 5.057}, "sites": [["Lu", "4a", 0, 0, 0], ["H", "8c", 0.25, 0.25, 0.25]], "relaxed_in": "B3LYP", "starting_structure": "a measured one from the Crystallography Open Database", "before_relaxation": {"space_group": "Fm-3m", "cell": {"a": 5.033}, "sites": [["Lu", "4a", 0, 0, 0], ["H", "8c", 0.25, 0.25, 0.25]]}}, "measured": ["Measured at an unlisted temperature: a = 5.033 Å (Wyckoff, Crystal Structures, volume 1, 1963; COD 9009021). The relaxed volume is 1.4% larger."], "notes_on_the_results": {"notes": ["Relaxed LuH₂: space group Fm-3m, 3 atoms in the primitive cell, 10.78 Å³ per atom, 9.09 g/cm³", "Neighbours: Lu has 8 H at 2.19 Å and 12 Lu at 3.58 Å [LuH₈ cube]. H has 4 Lu at 2.19 Å.", "Formation energy: −0.711 eV per atom, from hcp Lu (space group P6_3/mmc, ferromagnetic in the lowest state that our search found in B3LYP, unlike the real metal) and H₂ molecules.", "Magnetism: no moments. No lower state with moments came from a search in r²SCAN.", "r²SCAN had relaxed the crystal to 10.37 Å³ per atom.", "Band gap (B3LYP): none, so it is a metal."]}, "run_times": {"this_calculation": ["r²SCAN single point, 6 runs (3 atoms): from 1 s (9×9×9 k-mesh) to 4 s (10×10×10 k-mesh, spin-polarised, light settings) on 4 vCPUs, summing to 15 s.", "r²SCAN relaxation, 2 runs (3 atoms, 4 steps): 3 s (11×11×11 k-mesh) and 13 s (19×19×19 k-mesh) on 4 vCPUs (AMD EPYC).", "B3LYP relaxation (3 atoms, 9×9×9 k-mesh, 5 steps): 50 s on 16 vCPUs (AMD EPYC).", "Together these used 15 vCPU-minutes."]}}